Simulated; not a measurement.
{"formula": "CsTlNiI4", "space_group": "P2_1/m", "property": "electric field gradients and quadrupole couplings", "method": {"name": "r²SCAN+U+rVV10 (U = 2.4 eV on Ni)", "program": "our DFT code", "known_error": "In our tests on 74 crystals, none a known magnet or with a U, 83 quadrupole couplings lay typically 10% from the measured ones, but small ones can be far off, and in four salts with nearly degenerate d orbitals Fe's Mössbauer splittings were mostly 1.6 to 3 times too large."}, "notes": ["The gradients are for atoms at rest. Vzz is the tensor's principal value of largest size. A coupling is the size of eQVzz/h, for the isotope's tabulated quadrupole moment Q (Stone, IAEA, INDC(NDS)-0833, 2021). A site's number counts its element's sites in the structure's order.", "Spin–orbit coupling is left out, which can move the gradients at and beside Tl and I. In our tests it moved some heavy elements' by next to nothing, and Bi's in Bi₂Se₃ by over half.", "The gradient at Ni is less sure than the known error says. In our repeats of gradients over 0.3 × 10²¹ V/m² that passed our other checks, our DFT code's and VASP's sizes differed by over a quarter at 17 of 48 sites of Ni and 12 of 44 of Ir, against 4% of all others.", "We haven't compared a gradient at Tl with measurement, so the known error doesn't cover it.", "The gradients are those of the magnetic state, whose order, uneven filling of the orbitals or slight distortion can give a site a gradient or an asymmetry that the structure's symmetry forbids. Where it makes a site's atoms differ, the largest is given. An NQR line leaves out the hyperfine field of that order, which would split it.", "The remaining notes are on the crystal's structure and ground state.", "In our tests on five chlorides and bromides, the gap in r²SCAN with a U was up to 1.5 eV too narrow.", "With spin–orbit coupling a gap in r²SCAN+U+rVV10 is usually too narrow, so it needn't be nearer the real one than the gap without.", "r²SCAN+U+rVV10 can choose the wrong magnetic order, or give one to a crystal that really has none."], "caution": "The crystal's structure or ground state is in some doubt; see the notes after the results.", "values": {"sites": {"Cs": {"Vzz_1e21_V_per_m2": 3.02, "asymmetry": 0.51, "isotope": "133Cs", "quadrupole_coupling_size_MHz": 0.25, "highest_NQR_line_MHz": 0.052}, "Tl": {"Vzz_1e21_V_per_m2": -5.92, "asymmetry": 0.8}, "Ni": {"Vzz_1e21_V_per_m2": 4.15, "asymmetry": 0.42, "isotope": "61Ni", "quadrupole_coupling_size_MHz": 16.3, "highest_NQR_line_MHz": 8.36}, "I1": {"Vzz_1e21_V_per_m2": 22.8, "asymmetry": 0.56, "Vzz_axis": "towards a neighbouring Ni", "isotope": "127I", "quadrupole_coupling_size_MHz": 379, "highest_NQR_line_MHz": 108}, "I2": {"Vzz_1e21_V_per_m2": 24.2, "asymmetry": 0.21, "Vzz_axis": "towards a neighbouring Ni", "isotope": "127I", "quadrupole_coupling_size_MHz": 402, "highest_NQR_line_MHz": 120}, "I3": {"Vzz_1e21_V_per_m2": 28.9, "asymmetry": 0.15, "Vzz_axis": "towards a neighbouring Ni", "isotope": "127I", "quadrupole_coupling_size_MHz": 480, "highest_NQR_line_MHz": 143}}}, "structure": {"cell": {"a": 6.982, "b": 7.937, "c": 10.483, "beta": 103.41}, "sites": [["Cs", "2e", 0.2044, 0.25, 0.4209], ["Tl", "2e", 0.6509, 0.25, 0.9638], ["Ni", "2e", 0.0986, 0.25, 0.8032], ["I", "2e", 0.1714, 0.25, 0.056], ["I", "2e", 0.7671, 0.25, 0.6334], ["I", "4f", 0.2918, -0.0067, 0.7469]], "relaxed_in": "r²SCAN+U+rVV10 (U = 2.4 eV on Ni)", "starting_structure": "a calculated one from the Alexandria database"}, "ground_state": {"method": "r²SCAN+U+rVV10", "program": "our DFT code", "energy_above_hull_meV_per_atom": 31, "magnetic_order": "antiferromagnetic"}, "notes_on_the_results": {"notes": ["By Löwdin's projections, I1's p orbital along the axis of Vzz holds 1.71 electrons, and the two across it 1.83 each on average; I2's p orbital along the axis of Vzz holds 1.72 electrons, and the two across it 1.84 each on average; I3's p orbital along the axis of Vzz holds 1.69 electrons, and the two across it 1.82 each on average. These counts move charge from anions to cations, so they compare only between sites with like neighbours, and to about 0.03 electron. In our tests an imbalance of under 0.2 electron followed the gradient poorly.", "The remaining notes are on the crystal's structure and ground state.", "The electrons with a U may settle in several states, and this is the lowest that a search found in this cell.", "The ground state's band edges weren't searched for again with spin–orbit coupling, so its gap with that may be too wide."]}, "run_times": {"this_property": ["Our DFT code, r²SCAN+U+rVV10 single point with electric field gradients (28 atoms, 40 k-points, spin-polarised): 3.6 min on 16 vCPUs (Intel Xeon).", "Our DFT code, r²SCAN+U+rVV10 single point (28 atoms, 40 k-points, spin-polarised): 5.6 min on 16 vCPUs (Intel Xeon).", "Together these used 2.5 vCPU-hours."]}}